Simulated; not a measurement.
{"material": "amorphous SiO₂/largely crystalline HfO₂ with an oxide layer of 75% Y and 25% Mo", "family": "dipole layers between amorphous silica and largely crystalline hafnia", "design": {"dopant": "Y", "codopant": "Mo", "share": 25}, "added_cations_1e14_per_cm2": {"Mo": 1.81, "Y": 5.44}, "method": "Learned potentials made this structure. NEP89 quenched the two films, and PET-MAD relaxed them, and then, with every mass set to 25 u, melted the middle of the stack at 5000 K, held it at 3200 K for 4.5 ps, cooled it to 1400 K in 9 ps and then to 100 K, and relaxed it. r²SCAN at 500 eV (PAW, Γ point, dipole correction) then relaxed it for up to 12 steps, towards 0.12 eV/Å. Atoms tagged 0 stayed where the potentials put them, and those tagged 2 moved as one body. The undoped stacks' and crystalline oxides' values were calculated beforehand in the DFT code, with the same PAW files. A threshold shift is the vacuum step of a blank, which is the same stack with a layer of HfO₂, less this stack's.", "check_against_measurements": "This method missed its check: for six elements, differences between mean shifts were 0.32 V off, where 0.25 was allowed and predicting no change gives 0.44. That supports a large change's direction, and not its size. The other quantities are unchecked. No measured shift was compared for Mo. Measured with Y alone, in other stacks: −0.14 V for 0.1 nm of its oxide, and −0.22 V for 0.7 nm (Zheng et al., IEEE Transactions on Electron Devices, 2022).", "limits": "There is no silicon channel, gate metal or fixed charge, and the layer was put at the interface by hand. The potentials have no explicit long-range electrostatics. PET-MAD's energies favour large dipoles more than r²SCAN's do, so it probably exaggerates differences between layers. The slab's free faces can set its gap. The melt's height is fixed by an assumed volume for each oxide, which the added thickness mostly repeats.", "note": "This is one small glass. Its step scatters from glass to glass by 0.6 to 1.2 V, depending on the layer, so only the mean of many is a prediction. A state's shares are as the DFT code divides it among the atoms, and another division would give other shares.", "zero_of_the_shifts": "The blank only adds HfO₂ to HfO₂, which should shift nothing, yet its vacuum step lies 0.26 ± 0.05 V from that of the stack with no layer, for an unknown cause. So the zero of these shifts is unsure by about that much, and those from the blank were mostly more negative than the measured ones.", "threshold_shift_of_all_cells_V": {"mean": -0.419, "standard_error": 0.08, "cells": 128, "mean_from_the_stack_with_no_layer": -0.154}, "r2SCAN": {"vacuum_step_hafnia_less_silica_eV": -2.058, "slab_gap_eV": 2.739, "highest_filled_state_shares": {"Si": 0.02, "O": 0.95, "Hf": 0.0, "Y": 0.03, "Mo": 0.0}, "lowest_empty_state_shares": {"Si": 0.01, "O": 0.4, "Hf": 0.01, "Y": 0.01, "Mo": 0.57}, "threshold_shift_V": -0.247, "largest_force_left_eV_per_angstrom": 0.101, "dopants": {"Mo": {"effective_coordination_number": 3.93, "oxygen_bond_angstrom": 1.772, "share_of_its_oxygens_on_Si": 0.12, "share_of_its_oxygens_on_Hf": 0.25}, "Y": {"effective_coordination_number": 4.72, "oxygen_bond_angstrom": 2.224, "share_of_its_oxygens_on_Si": 0.57, "share_of_its_oxygens_on_Hf": 0.39}}, "Si_O_Si_bridges": 39, "oxygens_on_one_Si": 18, "O_O_bonds": 0}, "structure_from_the_learned_potentials": {"cell_angstrom": [10.5, 10.5, 30.0], "elements": "Si O Si Si Si O O Si O O Si O O O O O Si O Si O O O O Si O Si Si O O O O Si O O O Si Si Si O O O Si Si Si Si O Si O O O O O O Si O O Si O O O O O O O O O Si O O Si O O Hf Hf O O O O Hf O Hf O O O O O O O Hf O O O O Hf Hf O O O Hf Hf O O Hf Hf O O O Hf O O O O O O O Hf Hf O Hf O O O O O O O O Hf O Hf O Hf Hf O O Hf O Hf O Hf O Hf Hf O Y O O O Y Y O Mo O O O O Y O O O O O Mo O Y O Y", "tags": "00010100000110000111010101100011010000111011011010101100001101001110101121222121112211121121222212212221221122112221221111221112121121122122111111111111111111111111111", "positions_angstrom": [[4.517, 4.554, 6.348], [3.075, 4.313, 7.042], [4.161, 9.939, 6.365], [7.535, 9.935, 13.158], [8.043, 7.101, 6.431], [4.341, 0.607, 10.383], [4.951, 3.144, 5.692], [3.866, 0.668, 8.846], [1.1, 3.578, 8.708], [8.564, 9.489, 8.797], [5.426, 1.963, 6.709], [9.874, 0.584, 10.67], [9.768, 2.853, 12.95], [9.339, 2.092, 8.436], [1.422, 2.11, 6.601], [8.844, 5.83, 5.834], [1.598, 0.598, 7.182], [5.343, 5.997, 12.274], [3.319, 0.54, 11.644], [7.825, 9.602, 11.531], [9.036, 8.365, 6.493], [3.775, 4.436, 10.869], [6.899, 2.22, 7.274], [9.03, 3.949, 16.556], [2.257, 0.732, 8.66], [5.305, 5.068, 10.98], [8.997, 9.686, 10.385], [7.51, 6.721, 7.929], [4.508, 1.939, 8.063], [8.569, 0.456, 6.54], [2.074, 7.57, 18.954], [8.692, 5.42, 14.016], [5.689, 4.797, 7.455], [7.046, 5.393, 20.652], [2.621, 10.382, 6.146], [6.006, 6.187, 8.227], [9.541, 4.578, 6.55], [8.461, 1.982, 7.055], [8.168, 6.895, 14.393], [5.642, 6.077, 9.759], [6.268, 9.096, 13.65], [9.264, 9.726, 7.33], [2.928, 3.678, 11.977], [10.482, 4.834, 18.988], [1.624, 3.633, 7.155], [2.072, 10.182, 11.091], [0.514, 10.149, 11.51], [5.227, 0.574, 5.894], [6.262, 3.788, 10.919], [0.638, 4.596, 6.291], [1.425, 4.238, 11.917], [5.017, 7.252, 7.507], [10.272, 8.77, 10.924], [3.965, 9.775, 14.437], [9.304, 4.631, 8.184], [4.519, 5.859, 5.357], [5.155, 7.275, 5.88], [0.322, 10.137, 7.374], [4.05, 8.165, 14.701], [4.01, 10.376, 12.931], [6.736, 7.377, 5.496], [0.143, 8.423, 16.897], [4.384, 8.617, 5.459], [4.37, 9.854, 8.005], [7.773, 4.518, 17.37], [9.655, 3.732, 10.628], [10.36, 4.075, 12.098], [8.979, 3.137, 6.033], [0.472, 0.018, 13.039], [10.008, 3.449, 9.069], [10.236, 6.39, 18.707], [9.744, 5.427, 12.75], [3.644, 2.84, 23.122], [3.514, 9.153, 19.372], [8.888, 1.429, 22.637], [3.647, 1.467, 24.597], [1.897, 3.957, 22.82], [3.765, 0.1, 20.733], [0.146, 2.843, 23.118], [7.137, 2.61, 21.001], [5.319, 1.399, 20.418], [3.648, 7.855, 21.012], [5.393, 1.429, 22.636], [3.642, 6.727, 24.568], [10.36, 3.86, 17.64], [0.063, 7.654, 20.922], [5.189, 0.002, 18.689], [1.9, 9.214, 22.808], [5.349, 6.486, 20.537], [3.507, 2.749, 16.323], [7.145, 4.288, 24.641], [7.105, 0.089, 20.49], [3.642, 4.285, 24.643], [0.148, 8.097, 23.089], [5.393, 5.435, 24.206], [8.893, 3.954, 22.826], [0.505, 0.74, 16.264], [3.651, 9.523, 24.627], [8.898, 0.173, 24.214], [10.248, 1.616, 17.863], [5.393, 3.955, 22.831], [0.147, 4.288, 24.635], [7.148, 8.094, 23.093], [2.137, 6.31, 20.546], [0.144, 6.727, 24.56], [5.39, 6.682, 22.614], [3.651, 2.542, 20.927], [8.751, 6.645, 20.457], [5.402, 9.212, 22.812], [1.897, 6.687, 22.61], [9.75, 0.063, 19.092], [7.437, 9.956, 17.273], [7.142, 1.469, 24.598], [0.149, 9.525, 24.627], [0.147, 1.468, 24.588], [8.783, 1.262, 20.559], [3.649, 8.095, 23.09], [7.142, 6.728, 24.569], [7.212, 3.877, 19.273], [2.377, 9.962, 14.96], [8.606, 8.098, 18.933], [7.499, 1.071, 13.288], [8.889, 6.684, 22.611], [7.152, 9.524, 24.632], [5.309, 7.915, 19.047], [1.334, 4.616, 19.792], [6.543, 7.326, 16.524], [1.896, 5.435, 24.199], [5.097, 5.143, 15.65], [7.142, 2.841, 23.124], [8.532, 2.284, 18.856], [6.899, 9.168, 19.112], [8.895, 5.435, 24.201], [2.846, 9.636, 17.489], [7.118, 7.894, 20.961], [5.4, 0.173, 24.216], [1.901, 1.431, 22.635], [0.226, 8.584, 18.951], [8.897, 9.212, 22.809], [1.9, 0.173, 24.213], [0.154, 2.096, 20.894], [2.028, 1.333, 20.475], [2.534, 0.797, 16.498], [4.596, 0.343, 15.561], [5.889, 6.973, 13.973], [8.908, 2.358, 16.215], [3.487, 4.053, 13.51], [1.72, 1.674, 18.389], [9.834, 1.161, 14.34], [7.618, 2.912, 12.193], [5.621, 5.249, 18.64], [5.346, 6.129, 17.078], [9.179, 4.596, 19.944], [2.896, 2.075, 11.956], [8.703, 9.674, 14.326], [5.796, 2.498, 18.731], [8.576, 8.381, 16.06], [9.512, 4.881, 15.348], [2.135, 5.468, 15.711], [3.789, 6.861, 17.219], [1.581, 9.893, 19.894], [7.45, 4.458, 13.686], [2.703, 3.907, 15.166], [3.787, 5.33, 20.62], [2.195, 7.953, 16.144], [1.305, 2.95, 14.864], [6.1, 1.1, 16.997]]}, "structure_after_r2SCAN": {"cell_angstrom": [10.5, 10.5, 30.0], "elements": "Si O Si Si Si O O Si O O Si O O O O O Si O Si O O O O Si O Si Si O O O O Si O O O Si Si Si O O O Si Si Si Si O Si O O O O O O Si O O Si O O O O O O O O O Si O O Si O O Hf Hf O O O O Hf O Hf O O O O O O O Hf O O O O Hf Hf O O O Hf Hf O O Hf Hf O O O Hf O O O O O O O Hf Hf O Hf O O O O O O O O Hf O Hf O Hf Hf O O Hf O Hf O Hf O Hf Hf O Y O O O Y Y O Mo O O O O Y O O O O O Mo O Y O Y", "tags": "00010100000110000111010101100011010000111011011010101100001101001110101121222121112211121121222212212221221122112221221111221112121121122122111111111111111111111111111", "positions_angstrom": [[4.517, 4.554, 6.348], [3.075, 4.313, 7.042], [4.161, 9.939, 6.365], [7.63, 9.755, 13.127], [8.043, 7.101, 6.431], [4.391, 0.546, 10.365], [4.951, 3.144, 5.692], [3.866, 0.668, 8.846], [1.1, 3.578, 8.708], [8.564, 9.489, 8.797], [5.426, 1.963, 6.709], [10.016, 0.412, 10.627], [9.858, 2.679, 12.897], [9.339, 2.092, 8.436], [1.422, 2.11, 6.601], [8.844, 5.83, 5.834], [1.598, 0.598, 7.182], [5.321, 5.78, 12.262], [3.362, 0.33, 11.602], [7.928, 9.457, 11.506], [9.036, 8.365, 6.493], [3.895, 4.122, 10.833], [6.899, 2.22, 7.274], [9.023, 3.594, 16.488], [2.257, 0.732, 8.66], [5.366, 4.904, 10.931], [9.076, 9.562, 10.352], [7.51, 6.721, 7.929], [4.508, 1.939, 8.063], [8.569, 0.456, 6.54], [2.079, 7.168, 18.866], [8.766, 5.2, 14.006], [5.689, 4.797, 7.455], [7.036, 4.984, 20.58], [2.621, 10.382, 6.146], [6.006, 6.187, 8.227], [9.541, 4.578, 6.55], [8.461, 1.982, 7.055], [8.25, 6.681, 14.357], [5.618, 6.004, 9.755], [6.389, 8.876, 13.615], [9.264, 9.726, 7.33], [3.0, 3.423, 11.944], [10.472, 4.453, 18.906], [1.624, 3.633, 7.155], [2.198, 9.883, 11.007], [0.634, 9.907, 11.413], [5.227, 0.574, 5.894], [6.44, 3.723, 10.837], [0.638, 4.596, 6.291], [1.534, 4.089, 11.931], [5.017, 7.252, 7.507], [10.327, 8.578, 10.811], [4.009, 9.549, 14.378], [9.304, 4.631, 8.184], [4.519, 5.859, 5.357], [5.155, 7.275, 5.88], [0.322, 10.137, 7.374], [4.123, 7.94, 14.602], [4.09, 10.209, 12.893], [6.736, 7.377, 5.496], [0.191, 8.103, 16.827], [4.384, 8.617, 5.459], [4.37, 9.854, 8.005], [7.753, 4.127, 17.304], [9.71, 3.683, 10.638], [10.463, 3.93, 12.095], [8.979, 3.137, 6.033], [0.6, -0.244, 12.946], [10.008, 3.449, 9.069], [10.216, 6.003, 18.607], [9.885, 5.265, 12.808], [3.635, 2.368, 23.048], [3.524, 8.744, 19.27], [8.878, 0.958, 22.563], [3.637, 0.996, 24.523], [1.887, 3.486, 22.746], [3.769, -0.328, 20.644], [0.136, 2.372, 23.044], [7.137, 2.195, 20.925], [5.322, 0.973, 20.344], [3.644, 7.438, 20.928], [5.383, 0.958, 22.562], [3.632, 6.256, 24.494], [10.352, 3.479, 17.566], [0.074, 7.214, 20.851], [5.225, -0.397, 18.624], [1.89, 8.743, 22.734], [5.335, 6.065, 20.451], [3.56, 2.46, 16.316], [7.135, 3.817, 24.567], [7.117, -0.326, 20.426], [3.632, 3.814, 24.569], [0.138, 7.626, 23.015], [5.383, 4.964, 24.132], [8.884, 3.483, 22.752], [0.543, 0.435, 16.179], [3.641, 9.052, 24.553], [8.888, -0.298, 24.14], [10.251, 1.24, 17.784], [5.383, 3.484, 22.757], [0.137, 3.817, 24.561], [7.138, 7.623, 23.019], [2.13, 5.907, 20.464], [0.134, 6.256, 24.486], [5.381, 6.211, 22.54], [3.647, 2.102, 20.861], [8.749, 6.243, 20.379], [5.392, 8.741, 22.737], [1.887, 6.216, 22.536], [9.765, -0.312, 19.017], [7.484, 9.622, 17.231], [7.132, 0.998, 24.524], [0.139, 9.054, 24.553], [0.137, 0.997, 24.514], [8.778, 0.864, 20.472], [3.639, 7.624, 23.016], [7.132, 6.257, 24.495], [7.192, 3.489, 19.198], [2.426, 9.713, 14.892], [8.634, 7.742, 18.883], [7.574, 0.887, 13.244], [8.879, 6.213, 22.537], [7.142, 9.053, 24.558], [5.325, 7.506, 18.961], [1.316, 4.221, 19.712], [6.621, 6.991, 16.473], [1.887, 4.964, 24.125], [5.118, 4.846, 15.585], [7.132, 2.37, 23.05], [8.511, 1.888, 18.766], [6.905, 8.772, 19.04], [8.885, 4.964, 24.127], [2.857, 9.315, 17.414], [7.112, 7.476, 20.882], [5.39, -0.298, 24.141], [1.891, 0.96, 22.561], [0.236, 8.187, 18.866], [8.887, 8.741, 22.735], [1.89, -0.298, 24.139], [0.148, 1.69, 20.843], [2.023, 0.91, 20.414], [2.566, 0.513, 16.47], [4.64, 0.072, 15.533], [5.967, 6.752, 13.923], [8.908, 2.014, 16.114], [3.633, 3.679, 13.472], [1.714, 1.305, 18.335], [9.98, 0.936, 14.238], [7.702, 2.725, 12.121], [5.598, 4.882, 18.547], [5.376, 5.833, 17.011], [9.172, 4.205, 19.863], [2.8, 1.825, 11.898], [8.811, 9.489, 14.272], [5.779, 2.114, 18.679], [8.642, 8.156, 15.979], [9.524, 4.594, 15.341], [2.226, 5.178, 15.598], [3.845, 6.626, 17.086], [1.59, 9.486, 19.814], [7.517, 4.278, 13.611], [2.81, 3.601, 15.116], [3.774, 4.916, 20.538], [2.232, 7.664, 16.0], [1.419, 2.631, 14.782], [6.178, 0.773, 16.946]]}, "run_times": ["melt and quench of 2 cells with the learned potential PET-MAD, 64 runs (167 atoms): 3,238 to 5,527 s each on 4 vCPUs (AMD EPYC, Intel Xeon).", "r²SCAN relaxation, 128 runs (167 atoms): 131 to 953 s each on 16 vCPUs (AMD EPYC, Intel Xeon).", "HSE06 single point, 4 runs (167 atoms): 482 to 805 s each on 16 vCPUs (AMD EPYC, Intel Xeon)."]}